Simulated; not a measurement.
{"formula": "Mn2TeSe3", "space_group": "Pm", "property": "Bader charges", "method": {"name": "r²SCAN+rVV10, with Bader's analysis of the density", "program": "our DFT code", "known_error": "In our tests on over 100 crystals, our DFT code's and VASP's mean charges of an element differed by 0.01 e in the median, and by about 0.3 e at most, in perchlorates, where our DFT code's match a calculation with all the electrons."}, "notes": ["Sites are numbered by element in the order of the structure's list, and are given only where an element's atoms differ by 0.05 e or more.", "A Bader charge is not an oxidation state: in a salt it's usually smaller, and in an alloy it also counts how the atoms share the space.", "Our own script averages the atoms' charges, and gives any maximum of the density on a bond between two like atoms of a non-metal or metalloid to those atoms.", "Electrons between the atoms, as in an electride, count as an atom's unless the density has a maximum there.", "The values leave out spin–orbit coupling.", "The remaining notes are on the crystal's structure and ground state.", "Without a U, r²SCAN+rVV10 can turn an insulating sulfide or selenide with moments into a metal, as r²SCAN did GaV₄S₈ in our tests, though most such metals had no gap in HSE06 either.", "r²SCAN+rVV10 can give a metal moments that are too large, or that the real one lacks, and can choose the wrong order.", "r²SCAN's large moments on Mn made several metals' volumes over 5% too large in our tests."], "structure": {"cell": {"a": 6.346, "b": 3.644, "c": 5.757, "beta": 89.88}, "sites": [["Mn", "1a", 0, 0, 0], ["Mn", "1b", 0.4793, 0.5, 0.0057], ["Te", "1a", 0.6567, 0, 0.7233], ["Se", "1a", 0.3244, 0, 0.2478], ["Se", "1b", 0.1588, 0.5, 0.7596], ["Se", "1b", 0.8201, 0.5, 0.2232]], "relaxed_in": "r²SCAN+rVV10", "starting_structure": "a calculated one from the Open Quantum Materials Database"}, "values": {"mean_charges_e": {"Mn": 1.07, "Te": -0.24, "Se": -0.63}, "charges_of_unlike_sites_e": {"Mn1": 1.1, "Mn2": 1.05}, "mean_basin_volumes_Å3": {"Mn": 10.8, "Te": 30.9, "Se": 26.9}}, "ground_state": {"method": "r²SCAN+rVV10", "program": "our DFT code", "energy_above_hull_meV_per_atom": 42, "magnetic_order": "ferromagnetic"}, "run_times": {"this_property": ["Our DFT code, r²SCAN+rVV10 single point with Bader charges (6 atoms, 768 k-points, spin-polarised): 61 s on 16 vCPUs (AMD EPYC)."]}}